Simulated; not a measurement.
{"fragment": "CC(O)O", "formula": "C2O2", "face": "Cu(111)", "about": "Part of a network of reactions for the thermal atomic layer deposition of Cu on itself. The slab was cut from the crystal at rev-vdW-DF2's lattice (a = 3.608 Å), and is 6.2 Å thick, with its lowest 50% of atoms held. In rev-vdW-DF2's tests of this slab with Cl, CO and an adatom, a finer k-mesh than the energies' moved an energy of adsorption by up to 0.02 eV (1.4%), a wider cell (where the site was the same) by 0.03 eV (2.2%), and more held layers by 0.04 eV (3.0%), where the percentages are of those energies' mean size.", "method": "Plane-wave PAW DFT. rev-vdW-DF2 made the structures and vibrations, from starts that learned potentials proposed, and r²SCAN+rVV10, optB88-vdW and RPBE are single points on those structures. optB88-vdW is close kin to rev-vdW-DF2, so their agreement shows little, and RPBE has no dispersion, so it binds large fragments too weakly. A star marks what is adsorbed. Each fragment is alone in its cell on a clean face, where a film that grows is crowded and rough. Energies are electronic, with no zero-point energy unless they say so. The slab is Cu64, with its lowest 32 atoms held, in a cell of 0.90 nm² by 22.5 Å, with a dipole correction. Its k-mesh is 2×2 shifted for structures and 4×4 shifted for energies, which are extrapolated from a Gaussian smearing of 0.2 eV. Each energy had a search for lower electronic states. rev-vdW-DF2's also tested for a magnet, and the other methods have spin only where it found one. Free molecules and solids were relaxed in rev-vdW-DF2 too, in cells and meshes of their own, and each method has one cutoff for them and the slab. Atoms count as bonded within 1.22 times the sum of their covalent radii plus 0.1 Å, and hollows of different stacking aren't told apart. Wavenumbers are with the slab held still, so by the reduced mass the stretch of a bond to one of its atoms is too low, by up to about half where that atom is much the lighter.", "search": "The learned potential PET-MAD relaxed 112 starts, which were made by docking it at random sites. It then tried 64 changes to the lowest. Another learned potential relaxed 144 more starts. DFT relaxed 5 of the proposed structures.", "known_errors": ["Against 9 binding energies of H, O and small molecules on Ru, Rh and Ir, derived from measurements, the mean absolute error was 0.33 eV (29% of the mean size) in rev-vdW-DF2, 0.49 (43%) in r²SCAN+rVV10, 0.33 (29%) in optB88-vdW and 0.29 (25%) in RPBE. In rev-vdW-DF2, all of them were too strong. RPBE's error is mostly that of NH₃ and two alkanes, which it binds too weakly or not at all. In rev-vdW-DF2, 7 differences between them of over 0.2 eV (0.61 on average) were 25% off, and 100% had the right sign. So rev-vdW-DF2 missed our pass mark (0.2 eV and 25%, with differences under 50% off and 85% right in sign). Trends between faces are barely tested. No measured case had a halogen, a precursor or a large ligand, or was on Mo or a compound.", "No measured case had B, Si, P, a bare cluster or a C–C scission, and the error in an energy of formation grows with each atom.", "A random 75 early fragments were searched again, about three times as hard and from another seed. In rev-vdW-DF2 that found a state over 0.1 eV lower (3% of a mean formation energy) in 6 of them, by at most 0.8 eV. The larger ones among them had had about 50 to 65 starts on PET-MAD, where later ones have 112."], "first_starts_that_became_something_else_on_PET-MAD": {"cyclo[C(O)CO]*": 2}, "formation_energy_eV": {"reaction": "2 CH4(g) + 2 H2O(g) → CC(O)O* + 6 H2(g)", "rev-vdW-DF2": 5.3, "r²SCAN+rVV10": 5.57, "optB88-vdW": 5.18, "RPBE": 6.22, "range": "1.04 eV, 19% of their mean size (0.39 eV without RPBE)", "signs": "agree"}, "in_rev-vdW-DF2": {"bonded": "C to 3 Cu; O to 1 Cu", "bonds_to_the_slab_Å": {"C1–Cu(s)": [1.89, 1.89, 1.98], "O3–Cu(s)": [1.97]}, "own_bonds_Å": {"C1–C2": 1.49, "C2–O3": 1.31, "C2–O4": 1.23}, "bader_charge_e": -1.04, "bader_charges_e": {"C1": -0.56, "C2": 1.62, "O3": -1.06, "O4": -1.04}, "work_function_eV": {"clean": 5.02, "with_it": 6.3}, "d_band_centre_of_the_bonded_atoms_when_clean_eV": -2.44, "largest_move_of_a_slab_atom_Å": 0.22, "wavenumbers_cm-1": "57 106 128 234 263 457 467 654 700 915 1140 1587", "poses_and_their_eV_above_it_on_the_structures_mesh": [["C to 3 Cu; O to 1 Cu", 0.0], ["C to 3 Cu; O to 1 Cu", 0.02], ["C to 3 Cu; O to 1 Cu", 0.07], ["C to 3 Cu; O to 2 Cu", 0.14]], "structure_Å": "C1 0.00 0.00 1.12; C2 0.73 -0.42 2.34; O3 1.84 -1.06 2.13; O4 0.25 -0.14 3.44; Cu(s) -0.45 -1.43 -0.04; Cu(s) -1.52 0.88 0.20; Cu(s) 1.01 1.10 -0.04; Cu(s) 2.17 -1.26 0.19"}, "run_times": ["a search for a fragment's poses with the learned potential PET-MAD (68 atoms): 414 s on 16 vCPUs (AMD EPYC).", "relaxations with a learned potential, and not DFT (68 atoms): 16 s on one shared H100.", "rev-vdW-DF2 relaxation of a slab, 6 runs (64 to 68 atoms): 33 to 104 s each on 16 vCPUs (AMD EPYC).", "rev-vdW-DF2 single point on a slab, with a search for lower electronic states, 3 runs (64 to 68 atoms): 61 to 339 s each on 16 vCPUs (AMD EPYC, Intel Xeon).", "r²SCAN+rVV10 single point on a slab, with a search for lower electronic states, 2 runs (64 to 68 atoms): 156 to 172 s each on 16 vCPUs (AMD EPYC).", "optB88-vdW single point on a slab, with a search for lower electronic states, 2 runs (64 to 68 atoms): 51 to 70 s each on 16 vCPUs (AMD EPYC, Intel Xeon).", "RPBE single point on a slab, with a search for lower electronic states, 2 runs (64 to 68 atoms): 42 to 177 s each on 16 vCPUs (AMD EPYC, Intel Xeon).", "rev-vdW-DF2 force constants of an adsorbate by finite differences in the DFT code (68 atoms): 1,003 s on 16 vCPUs (Intel Xeon)."]}